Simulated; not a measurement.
{"formula": "Ag2NiCrF7", "space_group": "Imma", "property": "relaxed structure and formation energy", "method": {"name": "r²SCAN+U (U = 2.4 eV on Ni and 1 eV on Cr)", "program": "dft", "known_error": "On oxides and halides with a U in our tests, it missed measured formation enthalpies by 0.03 eV per atom and volumes by 1% on average. Its competing phases and elements may have used any of our builds. Put on one zero, their energies agreed within 0.13 meV per atom in nine of ten, but about one magnetic run in fifty ended in another state."}, "notes": ["A learned potential took the relaxation's first steps, and DFT finished it. No distortion of lower symmetry was looked for, except any that an order of spins or orbitals brings, so the crystal may be unstable against one.", "The hull is built from a list of measured and predicted phases of these elements, in the same method. Most of those were relaxed by a learned potential and then loosely by DFT, which in a few left the potential's cell as it was.", "The energies of the metals with a U, and of O₂, F₂ and Cl₂, each have a shift that is fitted to measured formation enthalpies.", "In our tests on fluorides of Cr and Co, the method favoured the metal's higher valence by about 0.2 eV per metal atom, which bears on the energy above the hull.", "A label such as Ag1 counts that element's sites, in the structure's order.", "The formation energy is relative to fcc Ag, Ni's fitted energy, Cr's fitted energy and F₂'s fitted energy.", "Our list of phases has no other structure of this formula, so none was compared.", "The relaxed crystal is itself among the listed phases, one from the Materials Project.", "In our tests on five chlorides and bromides, the gap in r²SCAN with a U was up to 1.5 eV too narrow. We have tested no fluoride, whose gap may be several eV too narrow.", "r²SCAN+U can choose the wrong magnetic order, or give one to a crystal that really has none."], "caution": "Some of these results are doubtful; see the notes after them.", "structure": {"cell": {"a": 7.351, "b": 10.281, "c": 7.584}, "sites": [["Ag", "4a", 0, 0, 0], ["Ag", "4c", 0.25, 0.25, 0.25], ["Ni", "4b", 0, 0, 0.5], ["Cr", "4d", 0.25, 0.25, 0.75], ["F", "4e", 0, 0.25, 0.8305], ["F", "8h", 0, 0.0961, 0.274], ["F", "16j", 0.2011, 0.1207, 0.5778]], "relaxed_in": "r²SCAN+U (U = 2.4 eV on Ni and 1 eV on Cr)", "before_relaxation": {"source": "a calculated one from the Materials Project", "space_group": "Imma", "cell": {"a": 7.449, "b": 10.556, "c": 7.716}, "sites": [["Ag", "4a", 0, 0, 0], ["Ag", "4c", 0.25, 0.25, 0.25], ["Ni", "4b", 0, 0, 0.5], ["Cr", "4d", 0.25, 0.25, 0.75], ["F", "4e", 0, 0.25, 0.835], ["F", "8h", 0, 0.0936, 0.2725], ["F", "16j", 0.1966, 0.1216, 0.579]]}}, "values": {"formation_energy_eV_per_atom": -2.18, "energy_above_hull_meV_per_atom": 9, "band_gap_eV": 1.95, "gap_is_direct": true, "least_direct_gap_eV": 1.95, "density_g_per_cm3": 5.32, "volume_Å3_per_atom": 13.03, "magnetic_order": "ferrimagnetic", "kind_of_order_is_decided_in_this_method": false, "net_moment_μB_per_formula_unit": 1.0, "dimensions_of_bonding": 3, "is_polar": false, "nearest_neighbours_Å": {"Cr–F": 1.9, "Ni–F": 1.98, "Ag–F": 2.3}, "neighbours": {"Ag1": "8 F (2 at 2.30, 4 at 2.59 and 2 at 2.87 Å, the nearest two 180° apart) [AgF₈ hexagonal bipyramid]", "Ag2": "8 F (4 at 2.43 and 4 at 2.84 Å)", "Ni": "6 F (2 at 1.98 and 4 at 2.02 Å) [NiF₆ octahedron, angles 86 to 94°]", "Cr": "6 F (4 at 1.90 and 2 at 1.94 Å) [CrF₆ octahedron]", "F1": "2 Cr at 1.94 Å (143° apart) and 2 Ag at 2.87 Å", "F2": "1 Ni at 1.98 Å and 3 Ag (1 at 2.30 and 2 at 2.43 Å)", "F3": "1 Cr at 1.90 Å, 1 Ni at 2.02 Å (Cr–F–Ni 140°) and 2 Ag at 2.59 and 2.84 Å"}, "shortest_distances_of_other_pairs_Å": {"Ag–Ag": 3.68, "Ag–Ni": 3.68, "Cr–Cr": 3.68, "Ag–Cr": 3.68, "Ni–Cr": 3.68}, "lowest_mixture_of_other_formulas": [{"formula": "Ag2CrF5", "space_group": "C2/c", "share_of_atoms": 0.727, "formation_energy_eV_per_atom": -2.145, "structure_is_from": "Alexandria"}, {"formula": "NiF2", "space_group": "P4_2/mnm", "share_of_atoms": 0.273, "formation_energy_eV_per_atom": -2.309, "structure_is_from": "the Materials Project"}], "energy_above_that_mixture_meV_per_atom": 9}, "notes_on_the_results": {"notes": ["Through its 8 F, Ag1 shares edges with 4 Ag, 2 Ni and 4 Cr, and corners with 2 Ag and 2 Ni. Through its 8 F, Ag2 shares edges with 6 Ag, 4 Ni and 2 Cr. Through its 6 F, Ni shares edges with 6 Ag, and corners with 2 Ag and 4 Cr. Through its 6 F, Cr shares edges with 6 Ag, and corners with 4 Ni and 2 Cr (Cr–F–Cr 143°).", "The magnetic order is undecided, since the lowest states are too close to rank with confidence.", "The gap depends on the order: in r²SCAN+U and on the same k-points, another state, with opposed spins and no net moment, has a gap that is 0.21 eV wider.", "Occupations of the d shells' natural orbitals, out of 1 for each spin, with U = 1 eV on Cr and 2.4 eV on Ni: Ni, majority 1.00 × 3, 0.99 × 2 and minority 1.00 × 3, 0.11, 0.09; Cr, majority 0.97 × 3, 0.25, 0.22 and minority 0.21, 0.18, 0.09, 0.08 × 2.", "The band gap is direct, at Γ. Both edges of the gap belong to the majority spin."]}, "run_times": {"relaxation_and_ground_state": ["The learned potential PET-OMat, first guess at the structure, which DFT may not use (22 atoms): 7 s on 4 vCPUs (Intel Xeon).", "r²SCAN+U single point, 13 runs: from 11 s (22 atoms, 3×3×3 k-mesh, light settings) to 64 s (22 atoms, 5×5×5 k-mesh, spin-polarised) on 4 vCPUs, summing to 6.2 min.", "r²SCAN+U single point, 5 runs (44 atoms, spin-polarised): from 21 s (16 k-points, light settings) to 82 s (72 k-points) on 16 vCPUs (AMD EPYC), summing to 3.1 min.", "r²SCAN+U relaxation (22 atoms, 3×3×3 k-mesh, spin-polarised, 5 steps): 17 s on 4 vCPUs (AMD EPYC 9R45).", "r²SCAN+U relaxation, 2 runs (spin-polarised, 5 steps): 40 s (44 atoms, 3×3×3 k-mesh) and 44 s (22 atoms, 144 k-points) on 16 vCPUs.", "r²SCAN+U single point with band energies, 2 runs (22 atoms, 144 k-points, spin-polarised): 29 s (bands at 54 k-points) and 37 s (bands at 11 k-points) on 16 vCPUs.", "Together these used 1.9 vCPU-hours."]}}